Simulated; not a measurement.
{"formula": "NaMgAlH6", "space_group": "P4_2nm", "property": "orbital make-up of the electronic states", "method": {"name": "r²SCAN, with Löwdin's projections of the states", "program": "our DFT code", "known_error": "In our tests on 61 crystals, our DFT code and VASP agreed within 0.05 eV on a centre and 1 point on a share nine times in ten, but another choice of orbitals often changes a share by 10 to 60% of itself, and typically moves a centre by 0.1 eV, or by 0.3 for an early metal's d and 0.7 for a metal's p."}, "notes": ["Our DFT code projects the states on free atoms' orbitals, made orthogonal by Löwdin's method, and our own script averages over energy, so counts and shares are approximate.", "A shell's centre is the mean energy of the middle 80% of its filled states, over all its element's atoms, and its marks are the means around their 10% and 90% points. Its count includes its share of the bonds, so a formally empty shell has one too.", "Energies are from the valence-band top, and states are counted down to −12 eV, or −17 for Al 3p. A shell may have gaps between its marks, so its centre is a mean and needn't be a level. Weight in a distant band can pull a mark far out, and the centre too.", "The shares of the highest filled and the lowest empty state are means over any states that are degenerate with them. Those within 0.3 eV can differ, since a flatter band nearby can outweigh that state.", "The remaining notes are on the crystal's structure and ground state.", "The gap in r²SCAN is typically 20 to 30% too narrow, by our tests."], "caution": "Some of these results are doubtful; see the notes after them.", "structure": {"cell": {"a": 4.514, "c": 8.9}, "sites": [["Na", "2a", 0, 0, 0], ["Mg", "2a", 0, 0, 0.3329], ["Al", "2a", 0, 0, 0.6656], ["H", "4c", 0.1744, 0.1744, 0.5148], ["H", "4c", 0.1985, 0.1985, 0.803], ["H", "4c", 0.2281, 0.2281, 0.1806]], "relaxed_in": "r²SCAN", "starting_structure": "a calculated one from the Alexandria database"}, "values": {"filled_shells": {"Al 3p": {"electrons_per_atom": 2.0, "centre_eV": -2.89, "lower_mark_eV": -4.2, "upper_mark_eV": -1.6}, "H 1s": {"electrons_per_atom": 1.4, "centre_eV": -2.15, "lower_mark_eV": -5.6, "upper_mark_eV": -0.4}}, "shares_within_0.3_eV_of_the_valence_band_top_percent": {"H 1s": 93, "Al 3p": 2, "the rest": 5}, "shares_within_0.3_eV_of_the_conduction_band_bottom_percent": {"H 1s": 3, "Al 3p": 1, "the rest": 96}, "shares_of_the_highest_filled_state_percent": {"H 1s": 94, "Al 3p": 1, "the rest": 5}, "shares_of_the_lowest_empty_state_percent": {"H 1s": 1, "the rest": 99}}, "ground_state": {"method": "r²SCAN", "program": "our DFT code", "energy_above_hull_meV_per_atom": 39, "magnetic_order": "none"}, "notes_on_the_results": {"notes": ["The rest of the states lies in shells that aren't named, such as most elements' outer s, or in no orbital, as between the atoms. At the conduction-band bottom it is so large that the named shells are a poor description. Most metals' empty p shells aren't projected on, so their neighbours' counts and shares take in part of that weight."]}, "run_times": {"this_property": ["Our DFT code, r²SCAN single point with density of states (18 atoms, 108 k-points, 1,008-point k-mesh for the density of states): 22 s on 16 vCPUs (Intel Xeon)."]}}